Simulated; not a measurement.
{"material": "amorphous SiO₂/largely crystalline HfO₂ with an oxide layer of P, at 10.9×10¹⁴ cations/cm²", "family": "thinner and thicker dipole layers between amorphous silica and largely crystalline hafnia", "design": {"dopant": "P", "codopant": null, "share": 50, "cations": 12}, "added_cations_1e14_per_cm2": {"P": 10.88}, "method": "Learned potentials made this structure. NEP89 quenched the two films, and PET-MAD relaxed them, and then, with every mass set to 25 u, melted the middle of the stack at 5000 K, held it at 3200 K for 4.5 ps, cooled it to 1400 K in 9 ps and then to 100 K, and relaxed it. r²SCAN at 500 eV (PAW, Γ point, dipole correction) then relaxed it for up to 12 steps, towards 0.12 eV/Å. Atoms tagged 0 stayed where the potentials put them, and those tagged 2 moved as one body. The undoped stacks' and crystalline oxides' values were calculated beforehand in the DFT code, with the same PAW files. A threshold shift is the vacuum step of a blank, which is the same stack with a layer of HfO₂, less this stack's. In trials with P alone, at eight cations a cell, no chain of bonds joined the silica to the hafnia in 3 of 16 cells. The shift of such a cell is that of two separate faces with the oxide between them, and not of a bonded gate stack. The blank's layer has as many cations as this one. What HSE06 adds to the blank is taken from a blank with eight. No cell was tested for whether bonds still join the silica to the hafnia.", "check_against_measurements": "At this dose the method failed its check. With La, Al and Y, mean shifts from the blank were 0.37 V off, where predicting no shift gives 0.29, though the three came out in the measured order. From the stack with no layer, which wasn't the check's zero, they were 0.20 V off. The measured values were interpolated or scaled from other doses, and the other elements and quantities are unchecked at this one. No measured shift was compared for P.", "limits": "There is no silicon channel, gate metal or fixed charge, and the layer was put at the interface by hand. The potentials have no explicit long-range electrostatics. PET-MAD's energies favour large dipoles more than r²SCAN's do, so it probably exaggerates differences between layers. The slab's free faces can set its gap. The melt's height is fixed by an assumed volume for each oxide, which the added thickness mostly repeats.", "note": "This is one small glass. Its step scatters from glass to glass by 0.6 to 1.2 V, depending on the layer, so only the mean of many is a prediction. A state's shares are as the DFT code divides it among the atoms, and another division would give other shares.", "zero_of_the_shifts": "The blank only adds HfO₂ to HfO₂, which should shift nothing, yet its vacuum step lies 0.41 ± 0.05 V from that of the stack with no layer, for an unknown cause. So the zero of these shifts is unsure by about that much, and those from the blank were mostly more negative than the measured ones.", "threshold_shift_of_all_cells_V": {"mean": -1.039, "standard_error": 0.156, "cells": 119, "mean_from_the_stack_with_no_layer": -0.634}, "r2SCAN": {"vacuum_step_hafnia_less_silica_eV": -1.384, "slab_gap_eV": 4.186, "highest_filled_state_shares": {"O": 0.94, "Si": 0.0, "Hf": 0.06, "P": 0.0}, "lowest_empty_state_shares": {"O": 0.39, "Si": 0.0, "Hf": 0.61, "P": 0.0}, "threshold_shift_V": -0.303, "largest_force_left_eV_per_angstrom": 0.729, "dopants": {"P": {"effective_coordination_number": 3.77, "oxygen_bond_angstrom": 1.537, "share_of_its_oxygens_on_Si": 0.11, "share_of_its_oxygens_on_Hf": 0.29}}, "Si_O_Si_bridges": 46, "oxygens_on_one_Si": 4, "O_O_bonds": 0}, "structure_from_the_learned_potentials": {"cell_angstrom": [10.5, 10.5, 32.0], "elements": "O O O O O Si O Si O O O O Si O Si O Si O Si O O O O Si O Si Si Si O Si O O O Si O Si Si O Si Si O O Si O O Si O Si O O O O O O O Si Si O O O O Si O O O O O O Si O O Si O Hf O O O O Hf Hf O O Hf O O Hf O O Hf O Hf O O O O O Hf O Hf O O O O O O O Hf O O O Hf Hf Hf O O Hf O Hf Hf O O O Hf Hf Hf O O O O O O Hf Hf Hf O O Hf O O O O O O Hf O O P O P P O O P O P O O O O O P O O P O O O O O P O P P O O O O O O O O O O O P P", "tags": "000101110101011001100000000101101110000000101101110011000101111110111101122221211211221121212222121122221221211221121212221111222112111211111212111111111111111111111111111111111111111111", "positions_angstrom": [[1.98, 3.914, 7.769], [7.871, 2.614, 7.887], [5.545, 5.747, 6.391], [7.114, 0.568, 11.976], [4.013, 0.08, 5.81], [2.044, 2.206, 11.117], [3.586, 5.32, 10.193], [0.599, 4.735, 11.417], [9.98, 6.447, 5.009], [8.77, 2.531, 12.457], [4.756, 4.007, 8.158], [4.864, 7.769, 9.913], [0.583, 4.335, 8.498], [7.982, 8.662, 12.308], [4.065, 8.542, 11.099], [0.914, 9.46, 8.748], [7.845, 2.907, 6.272], [0.754, 3.12, 11.396], [2.113, 10.382, 9.351], [8.814, 4.104, 5.75], [8.344, 1.584, 5.436], [6.611, 7.559, 8.068], [1.002, 4.284, 5.355], [5.262, 9.753, 6.427], [1.362, 9.98, 6.234], [8.335, 0.04, 5.958], [10.143, 5.045, 5.849], [8.594, 1.146, 11.674], [5.351, 8.254, 5.803], [5.556, 3.956, 12.286], [9.53, 9.95, 15.444], [2.798, 0.661, 8.062], [9.668, 5.027, 12.126], [6.769, 9.545, 11.573], [2.72, 2.033, 12.595], [9.176, 7.733, 5.647], [5.084, 4.227, 6.589], [10.095, 8.07, 6.944], [2.203, 3.553, 6.181], [0.196, 9.522, 7.3], [6.27, 3.27, 6.021], [4.989, 9.603, 8.014], [3.676, 2.307, 13.851], [9.394, 0.018, 7.214], [8.759, 1.317, 10.076], [4.231, 3.92, 9.687], [2.123, 1.965, 5.876], [3.297, 5.815, 11.727], [6.895, 9.395, 9.957], [5.454, 3.544, 10.715], [6.756, 10.362, 6.298], [8.835, 9.25, 5.03], [3.232, 7.4, 11.827], [5.275, 9.18, 12.006], [10.26, 2.956, 8.671], [2.582, 0.539, 6.463], [6.294, 7.138, 6.52], [3.173, 9.624, 10.309], [7.734, 7.048, 5.84], [4.499, 5.138, 12.598], [8.3, 3.865, 10.225], [8.44, 4.009, 11.847], [7.062, 4.475, 12.542], [1.846, 5.31, 12.226], [1.449, 0.897, 10.423], [10.331, 5.324, 7.452], [3.113, 2.794, 10.056], [0.692, 5.175, 9.863], [8.77, 2.677, 9.208], [5.138, 2.727, 13.309], [3.7, 4.014, 5.772], [5.854, 8.617, 8.983], [10.4, 1.576, 17.665], [1.741, 7.363, 25.463], [5.238, 0.68, 26.991], [10.49, 0.994, 25.165], [5.237, 3.488, 26.929], [5.376, 2.419, 23.362], [8.741, 2.113, 25.458], [5.433, 1.18, 21.754], [0.05, 2.423, 21.468], [1.738, 0.681, 26.986], [3.25, 3.674, 22.765], [5.002, 9.974, 22.755], [5.242, 8.741, 26.937], [5.242, 7.364, 25.468], [3.301, 7.021, 21.427], [1.722, 7.601, 23.414], [3.491, 10.029, 26.563], [1.731, 4.842, 23.18], [10.492, 10.031, 26.561], [7.063, 5.29, 21.185], [3.49, 0.995, 25.171], [8.741, 5.928, 26.988], [5.236, 5.927, 26.991], [6.994, 8.772, 24.986], [1.607, 0.981, 21.692], [10.49, 6.247, 25.169], [8.797, 1.401, 21.476], [5.233, 7.486, 23.196], [1.739, 5.927, 26.984], [3.49, 6.248, 25.168], [1.737, 3.488, 26.924], [6.99, 6.248, 25.176], [6.957, 2.517, 21.275], [3.484, 3.517, 24.974], [10.488, 4.777, 26.553], [1.832, 10.148, 23.291], [10.49, 8.768, 24.983], [8.833, 5.068, 22.911], [0.041, 3.871, 22.898], [3.486, 4.777, 26.555], [5.239, 2.113, 25.462], [8.671, 2.488, 23.285], [2.335, 4.018, 20.792], [6.992, 10.03, 26.567], [4.968, 4.792, 22.449], [1.739, 2.112, 25.455], [6.839, 8.898, 22.922], [1.744, 8.739, 26.932], [8.739, 3.489, 26.927], [10.485, 3.518, 24.97], [1.905, 7.707, 20.216], [5.356, 6.456, 21.315], [0.201, 8.841, 22.912], [2.407, 9.463, 21.06], [6.988, 3.522, 24.976], [6.99, 0.998, 25.177], [8.742, 8.74, 26.94], [5.497, 0.088, 19.931], [1.562, 5.892, 19.293], [6.988, 4.778, 26.56], [6.979, 3.871, 22.758], [3.322, 8.734, 22.832], [8.788, 7.873, 23.186], [8.745, 0.682, 26.988], [8.77, 6.493, 21.392], [1.696, 2.307, 23.334], [3.54, 1.824, 21.577], [7.039, 7.721, 21.348], [7.042, 8.981, 18.876], [3.499, 8.771, 24.981], [0.128, 7.655, 21.194], [8.742, 7.367, 25.468], [1.281, 10.261, 14.731], [8.234, 2.954, 17.739], [0.224, 9.053, 14.934], [3.515, 0.957, 14.789], [9.534, 8.932, 12.145], [2.862, 10.054, 14.657], [6.816, 6.812, 17.542], [9.663, 0.008, 12.19], [4.195, 5.696, 17.472], [3.22, 3.473, 14.939], [7.792, 7.633, 18.244], [0.732, 3.543, 18.92], [4.755, 9.48, 17.864], [8.197, 0.498, 17.179], [8.678, 7.055, 19.317], [2.325, 2.167, 17.424], [8.242, 9.69, 16.346], [7.383, 0.108, 22.167], [3.245, 9.237, 13.534], [5.564, 9.269, 19.244], [4.91, 8.078, 19.873], [8.751, 1.126, 19.484], [7.019, 9.414, 15.619], [2.394, 8.559, 18.327], [8.763, 8.511, 17.292], [1.176, 4.597, 20.005], [2.909, 6.006, 14.597], [3.526, 8.65, 17.368], [8.853, 1.686, 18.065], [10.232, 8.53, 13.538], [4.08, 7.245, 17.02], [10.171, 8.224, 11.055], [4.866, 5.101, 16.146], [2.79, 5.067, 16.986], [4.6, 5.498, 18.861], [3.191, 9.397, 16.078], [10.436, 4.939, 20.895], [0.721, 7.998, 15.79], [1.448, 1.172, 19.607], [10.177, 10.436, 21.836], [1.249, 2.071, 18.404], [3.349, 4.921, 15.448]]}, "structure_after_r2SCAN": {"cell_angstrom": [10.5, 10.5, 32.0], "elements": "O O O O O Si O Si O O O O Si O Si O Si O Si O O O O Si O Si Si Si O Si O O O Si O Si Si O Si Si O O Si O O Si O Si O O O O O O O Si Si O O O O Si O O O O O O Si O O Si O Hf O O O O Hf Hf O O Hf O O Hf O O Hf O Hf O O O O O Hf O Hf O O O O O O O Hf O O O Hf Hf Hf O O Hf O Hf Hf O O O Hf Hf Hf O O O O O O Hf Hf Hf O O Hf O O O O O O Hf O O P O P P O O P O P O O O O O P O O P O O O O O P O P P O O O O O O O O O O O P P", "tags": "000101110101011001100000000101101110000000101101110011000101111110111101122221211211221121212222121122221221211221121212221111222112111211111212111111111111111111111111111111111111111111", "positions_angstrom": [[1.98, 3.914, 7.769], [7.871, 2.614, 7.887], [5.545, 5.747, 6.391], [7.11, 0.579, 11.98], [4.013, 0.08, 5.81], [2.035, 2.248, 11.097], [3.626, 5.345, 10.204], [0.58, 4.75, 11.4], [9.98, 6.447, 5.009], [8.779, 2.52, 12.442], [4.756, 4.007, 8.158], [4.878, 7.769, 9.954], [0.583, 4.335, 8.498], [7.949, 8.644, 12.235], [4.049, 8.551, 11.126], [0.914, 9.46, 8.748], [7.845, 2.907, 6.272], [0.72, 3.133, 11.345], [2.117, 10.378, 9.351], [8.814, 4.104, 5.75], [8.344, 1.584, 5.436], [6.611, 7.559, 8.068], [1.002, 4.284, 5.355], [5.262, 9.753, 6.427], [1.362, 9.98, 6.234], [8.335, 0.04, 5.958], [10.143, 5.045, 5.849], [8.587, 1.142, 11.649], [5.351, 8.254, 5.803], [5.554, 3.92, 12.29], [9.228, 10.435, 15.229], [2.798, 0.661, 8.062], [9.656, 5.033, 12.124], [6.732, 9.567, 11.571], [2.706, 2.216, 12.589], [9.176, 7.733, 5.647], [5.084, 4.227, 6.589], [10.095, 8.07, 6.944], [2.203, 3.553, 6.181], [0.196, 9.522, 7.3], [6.27, 3.27, 6.021], [4.989, 9.603, 8.014], [3.685, 2.355, 13.843], [9.394, 0.018, 7.214], [8.744, 1.315, 10.056], [4.235, 3.933, 9.685], [2.123, 1.965, 5.876], [3.312, 5.803, 11.742], [6.852, 9.434, 9.954], [5.44, 3.516, 10.72], [6.756, 10.362, 6.298], [8.835, 9.25, 5.03], [3.301, 7.383, 11.913], [5.242, 9.216, 12.036], [10.26, 2.956, 8.671], [2.582, 0.539, 6.463], [6.294, 7.138, 6.52], [3.167, 9.571, 10.258], [7.734, 7.048, 5.84], [4.468, 5.071, 12.638], [8.295, 3.861, 10.224], [8.441, 4.003, 11.845], [7.055, 4.455, 12.532], [1.844, 5.311, 12.187], [1.492, 0.898, 10.445], [10.331, 5.324, 7.452], [3.09, 2.831, 10.026], [0.682, 5.194, 9.85], [8.769, 2.68, 9.203], [5.174, 2.672, 13.307], [3.7, 4.014, 5.772], [5.838, 8.612, 8.99], [9.666, 2.13, 17.207], [1.044, 7.861, 25.021], [4.541, 1.178, 26.549], [9.793, 1.491, 24.723], [4.54, 3.985, 26.487], [4.682, 2.904, 22.911], [8.044, 2.611, 25.016], [4.739, 1.671, 21.297], [-0.655, 2.909, 21.01], [1.041, 1.178, 26.544], [2.573, 4.161, 22.326], [4.307, 10.471, 22.279], [4.545, 9.238, 26.495], [4.544, 7.862, 25.026], [2.62, 7.541, 20.91], [1.045, 8.095, 22.97], [2.794, 10.526, 26.121], [1.057, 5.332, 22.728], [9.795, 10.528, 26.119], [6.425, 5.75, 20.788], [2.793, 1.492, 24.729], [8.044, 6.426, 26.546], [4.539, 6.424, 26.549], [6.297, 9.27, 24.544], [0.911, 1.467, 21.243], [9.793, 6.744, 24.727], [8.096, 1.874, 21.025], [4.52, 7.997, 22.766], [1.042, 6.424, 26.542], [2.793, 6.745, 24.726], [1.04, 3.985, 26.482], [6.293, 6.746, 24.734], [6.271, 3.003, 20.834], [2.787, 4.014, 24.532], [9.791, 5.274, 26.111], [1.145, 10.643, 22.843], [9.793, 9.265, 24.541], [8.183, 5.546, 22.503], [-0.624, 4.35, 22.454], [2.789, 5.275, 26.113], [4.542, 2.61, 25.02], [7.972, 2.952, 22.837], [1.676, 4.512, 20.341], [6.295, 10.528, 26.125], [4.288, 5.289, 22.027], [1.042, 2.61, 25.013], [6.129, 9.368, 22.48], [1.046, 9.236, 26.49], [8.042, 3.986, 26.485], [9.788, 4.016, 24.528], [1.209, 8.241, 19.746], [4.698, 6.895, 20.84], [-0.479, 9.338, 22.477], [1.71, 9.974, 20.619], [6.291, 4.019, 24.534], [6.293, 1.496, 24.735], [8.045, 9.237, 26.498], [4.798, 0.701, 19.387], [0.93, 6.397, 18.847], [6.291, 5.276, 26.118], [6.305, 4.345, 22.329], [2.645, 9.209, 22.381], [8.104, 8.36, 22.765], [8.048, 1.179, 26.546], [8.114, 6.981, 21.015], [0.996, 2.802, 22.884], [2.842, 2.316, 21.134], [6.376, 8.16, 20.94], [6.508, 9.586, 18.597], [2.802, 9.268, 24.539], [-0.536, 8.14, 20.78], [8.044, 7.864, 25.026], [1.039, 10.477, 14.625], [7.456, 3.453, 17.312], [-0.107, 9.39, 14.977], [3.39, 0.966, 14.706], [9.499, 8.915, 12.172], [2.572, 10.197, 14.32], [6.17, 7.466, 17.232], [9.65, -0.016, 12.126], [3.962, 5.96, 17.474], [3.393, 3.476, 15.036], [7.198, 8.241, 17.922], [0.093, 4.051, 18.448], [4.338, 9.828, 17.339], [7.528, 1.027, 16.643], [8.089, 7.597, 18.94], [1.593, 2.567, 16.936], [7.78, 10.198, 15.881], [6.673, 0.563, 21.672], [2.794, 9.655, 13.008], [4.988, 9.832, 18.831], [4.328, 8.684, 19.519], [8.031, 1.604, 19.01], [6.736, 9.85, 14.935], [1.951, 9.121, 17.918], [8.164, 9.083, 16.954], [0.524, 5.1, 19.55], [2.697, 5.926, 14.632], [3.116, 8.904, 17.012], [8.128, 2.201, 17.611], [10.013, 8.615, 13.674], [3.551, 7.418, 17.029], [10.273, 8.126, 11.23], [4.748, 5.39, 16.213], [2.699, 5.055, 17.052], [4.349, 5.89, 18.892], [2.949, 9.159, 15.485], [9.782, 5.423, 20.434], [0.218, 8.485, 16.07], [0.712, 1.657, 19.146], [9.478, 10.925, 21.398], [0.537, 2.558, 17.944], [3.276, 4.932, 15.512]]}, "run_times": ["melt and quench of 2 cells with the learned potential PET-MAD, 64 runs (186 atoms): 3,452 to 8,199 s each on 4 vCPUs (AMD EPYC, Intel Xeon).", "r²SCAN relaxation, 126 runs (186 atoms): 158 to 898 s each on 16 vCPUs (AMD EPYC, Intel Xeon).", "HSE06 single point, 4 runs (186 atoms): 742 to 1,096 s each on 16 vCPUs (AMD EPYC)."]}